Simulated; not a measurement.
{"formula": "Rb2TlSbCl6", "space_group": "P2_1/c", "property": "Mössbauer parameters", "of": {"nucleus": "121Sb"}, "method": {"name": "r²SCAN+rVV10", "program": "dft", "known_error": "In our tests its isomer shifts missed 16 measured ones by 0.5 mm/s on average, and its quadrupole couplings missed 83 measured ones of various elements, three of them Sb's, by 10% in the median."}, "notes": ["The parameters are for atoms at rest. Velocities are for the γ ray of 37.13 keV. The coupling is eQVzz, for the ground level's tabulated quadrupole moment Q of −543 mb (Stone, IAEA, INDC(NDS)-0833, 2021).", "The isomer shift is against InSb, from the density at the nucleus by a straight line that is fitted to the measured shifts of 16 sites. In our tests that line put InSb itself at +0.47 mm/s, and not at zero. How well it ranks similar crystals hasn't been tested.", "Spin–orbit coupling is left out, which can move the gradients at and beside Tl and Sb. In our tests it moved some heavy elements' by next to nothing, and Bi's in Bi₂Se₃ by over half.", "The remaining notes are on the crystal's structure and ground state.", "Without spin–orbit coupling, the gap in r²SCAN+rVV10 of a halide of Tl or Pb is typically about 10% too narrow.", "With spin–orbit coupling a gap in r²SCAN+rVV10 is usually too narrow, so it needn't be nearer the real one than the gap without."], "structure": {"cell": {"a": 7.318, "b": 8.161, "c": 12.877, "beta": 122.85}, "sites": [["Rb", "4e", 0.2132, 0.0871, 0.7506], ["Tl", "2a", 0, 0, 0], ["Sb", "2d", 0.5, 0, 0.5], ["Cl", "4e", 0.1504, 0.1684, 0.4512], ["Cl", "4e", 0.281, 0.7181, 0.4403], ["Cl", "4e", 0.3836, 0.039, 0.2678]], "relaxed_in": "r²SCAN+rVV10", "starting_structure": "a calculated one from the Alexandria database"}, "values": {"sites": {"Sb": {"isomer_shift_mm_per_s": -10.65, "quadrupole_coupling_mm_per_s": -0.44, "Vzz_1e21_V_per_m2": 1.0, "asymmetry": 0.78, "Vzz_axis": "towards a neighbouring Cl"}}}, "ground_state": {"method": "r²SCAN+rVV10", "program": "dft", "energy_above_hull_meV_per_atom": 25, "magnetic_order": "none"}, "notes_on_the_results": {"notes": ["By Löwdin's projections, Sb's valence shell holds 1.95 s and 1.94 p electrons, of which the p orbital along the axis of Vzz holds 0.64 electrons, and the two across it 0.65 each on average. These counts move charge from anions to cations, so they compare only between sites with like neighbours, and to about 0.03 electron. In our tests an imbalance of under 0.2 electron followed the gradient poorly. In a few test crystals an s electron was worth about −19 mm/s of shift, and a p electron +1."]}, "run_times": {"this_property": ["r²SCAN+rVV10 single point with electric field gradients (20 atoms, 60 k-points): 9 s on 16 vCPUs (AMD EPYC).", "r²SCAN+rVV10 single point (20 atoms, 60 k-points): 22 s on 16 vCPUs (Intel Xeon).", "Together these used 8.3 vCPU-minutes."]}}